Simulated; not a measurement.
{"reaction": "VCl3(SH) → VCl3 + SH", "what": "Loss of SH from trichloro(sulfanyl)vanadium as a radical, in the gas", "ligands": {"SH": "sulfanyl"}, "about": "Each species is calculated as one uncharged molecule in vacuum, in its lowest form found, whatever its form in a real solid, liquid or vapour. Molecules are chosen to fill series, and some have never been made.", "series": ["Loss of SH from MCl3(SH) as a radical, in the gas", "Loss of X from VCl3X as a radical, in the gas"], "method": {"program": "The DFT code, in Gaussian basis sets, with all electrons and scalar relativity (X2C).", "structures": "Shapes, conformers and spins were searched with the learned potential OrbMol-v2. The lowest few of each spin were then relaxed in PBE0-D3(BJ), which also gave the harmonic vibrations. That used x2c-TZVPPall on C and H, and the energies' basis on other atoms.", "energies": "Single points on those structures, each with a search for lower electronic states, in x2c-TZVPPall (quadruple zeta from K on) with added diffuse functions, and with no counterpoise correction. Open shells are unrestricted, and so is a singlet where that lowers it. Each species has the spin that is lowest in ωB97M-V, which is the main method. ωB97M(2) is a double hybrid. Its second-order term can fail badly for a partly filled d shell, above all in the first row.", "CCSD(T)": "On restricted Hartree–Fock orbitals, in x2c-TZVPPall, plus MP2's change on going to x2c-QZVPPall with added diffuse functions. Hf to Hg instead have cc-pwCVTZ-PP and cc-pwCVQZ-PP, with core potentials. The valence is correlated, with any shells just under it, and the rest is frozen. It isn't extrapolated to a complete basis. Where CCSD(T)'s reference wasn't Hartree–Fock's lowest determinant, both runs of MP2 kept that reference, by maximum overlap. ", "thermal_terms": "An ideal gas at 1 bar, of rigid rotors with PBE0-D3(BJ)'s unscaled harmonic vibrations. The entropy of modes under about 100 cm⁻¹ is damped by Grimme's formula. Only one conformer counts, so entropies and free energies of floppy molecules are rough. All the methods share these terms, and the spin–orbit shift.", "charges_and_bond_orders": "Intrinsic charges and spin populations come from the DFT code's own form of intrinsic atomic orbitals, and bond orders are Wiberg–Mayer indices in similar orbitals.", "spin_orbit_coupling": "Only degenerate radicals' first-order lowering is counted, from their PBE0 orbitals, or for a free atom from the DFT code's built-in PBE atom."}, "check_against_measurements": "This reaction counts as unchecked, as the check had too few cases like it. On 30 measured transition metals' bond enthalpies (nearly all to F, Cl or methyl, and none of them to Zr or Hf), ωB97M-V is off by a mean of 18 kJ/mol (4.8%), and passes the marks that were set beforehand.", "check_of_the_search": "Of 139 random reactions that were searched again, with 2.5 times the effort and other random starts, 0 of 263 species and 2 of 32 saddles came out over 4 kJ/mol lower. The largest fall in a barrier was 41 kJ/mol (13%). The reaction enthalpies moved by a mean of 0.1 kJ/mol (0.04%). That leaves out 1 whose repeat hadn't ended.", "doubts": ["Some of these results are doubtful; see the notes after them."], "products_less_reactants": {"enthalpy_at_298_K_kJ_per_mol": {"ωB97M-V": 198.2, "PBE0-D3(BJ)": 219.4, "r²SCAN-D4": 257.0, "ωB97M(2)": 248.9, "CCSD(T)": 229.7}, "agreement": "The 5 values agree on its sign. They span 59 kJ/mol, or 30% of ωB97M-V's.", "its_parts_kJ_per_mol": {"ωB97M-V electronic energy": 206.6, "spin–orbit shift": -3.3, "PBE0-D3(BJ) zero-point energy": -9.4, "heating to 298 K": 4.2}, "PBE0-D3(BJ)_entropy_at_298_K_J_per_mol_K": 147, "ωB97M-V_Gibbs_energy_at_1_bar_kJ_per_mol": {"298 K": 154, "500 K": 125, "700 K": 96}, "D3(BJ)_dispersion's_part_of_PBE0's_value_kJ_per_mol": 11.3}, "the_broken_bond_in_PBE0-D3(BJ)": {"ligand": "SH", "distances_Å": {"V–S": 2.183}, "bond_order": 1.22, "relaxed_force_constant_N_per_m": 234, "ligand's_intrinsic_charge_e": -0.14, "ligand's_Bader_charge_e": -0.3, "electronic_energy_to_part_the_unrelaxed_fragments_kJ_per_mol": 250, "their_relaxation_afterwards_kJ_per_mol": {"the rest": -22, "the ligand": 0}}, "ceilings_on_the_rate": {"method": "A rough ceiling, as no path was searched: the equilibrium constant, times the rate at which the two products would rejoin if every collision of hard spheres 5 Å across did so, and at most kT/h. A barrier to rejoining, a change of spin or the need to line up makes the real rate lower, perhaps by powers of ten. It's the forward rate alone, in the high-pressure limit, so a small molecule at a reactor's pressure can be far slower, and a surface far faster. The rates aren't checked against measurements, and an error of 10 kJ/mol changes one 8-fold at 300 °C. The methods share their entropies, whose error can be tenfold too, and isn't in the spread.", "200 °C": {"log10_of_the_rate_per_s": {"ωB97M-V": -4.3, "PBE0-D3(BJ)": -6.7, "r²SCAN-D4": -10.8, "ωB97M(2)": -9.9, "CCSD(T)": -7.8}, "spread_across_methods_in_powers_of_ten": 6.5, "in_ωB97M-V": {"set_by": "the products' parting", "ΔH_kJ_per_mol": 198, "log10_of_the_prefactor_of_exp(−ΔH/RT)_per_s": 17.5}}, "300 °C": {"log10_of_the_rate_per_s": {"ωB97M-V": -0.6, "PBE0-D3(BJ)": -2.5, "r²SCAN-D4": -5.9, "ωB97M(2)": -5.2, "CCSD(T)": -3.4}, "spread_across_methods_in_powers_of_ten": 5.4, "in_ωB97M-V": {"set_by": "the products' parting", "ΔH_kJ_per_mol": 197, "log10_of_the_prefactor_of_exp(−ΔH/RT)_per_s": 17.4}}, "400 °C": {"log10_of_the_rate_per_s": {"ωB97M-V": 2.1, "PBE0-D3(BJ)": 0.4, "r²SCAN-D4": -2.5, "ωB97M(2)": -1.9, "CCSD(T)": -0.4}, "spread_across_methods_in_powers_of_ten": 4.6, "in_ωB97M-V": {"set_by": "the products' parting", "ΔH_kJ_per_mol": 196, "log10_of_the_prefactor_of_exp(−ΔH/RT)_per_s": 17.3}}}, "species": [{"species": "VCl3(SH)", "name": "trichloro(sulfanyl)vanadium", "formula": "HCl3SV", "spin": "doublet", "⟨S²⟩_in_ωB97M-V": 0.769, "starts_relaxed": {"by the learned potential": 24, "by DFT, until clearly higher": 5}, "in_PBE0-D3(BJ)": {"bonds_to_the_centre": [{"ligand": "Cl", "count": 3, "distances_Å": {"V–Cl": 2.133}, "bond_order": 0.99, "relaxed_force_constant_N_per_m": 267, "ligand's_intrinsic_charge_e": -0.33}, {"ligand": "SH", "count": 1, "distances_Å": {"V–S": 2.183}, "bond_order": 1.22, "relaxed_force_constant_N_per_m": 234, "ligand's_intrinsic_charge_e": -0.14}], "angles_degrees": {"Cl–V–Cl": [111, 116], "Cl–V–S": [103, 108]}, "centre's_charge_e": {"intrinsic": 1.1, "Bader": 1.8}, "centre's_intrinsic_spin_population": 1.1, "dipole_moment_D": 1.42, "highest_filled_level_eV": -7.97, "orbital_gap_eV": 3.56, "zero_point_energy_kJ_per_mol": 35.3, "entropy_at_298_K_J_per_mol_K": 390, "strongest_harmonic_infrared_bands_[cm⁻¹,km/mol]": [[471, 96], [486, 110], [509, 131], [600, 12], [2665, 6]], "atoms_Å": "V 0.000 0.000 0.000; Cl 0.014 -1.789 -1.160; Cl -1.932 0.909 -0.036; Cl 0.706 -0.196 2.003; S 1.240 1.481 -1.018; H 2.392 0.785 -0.927"}}, {"species": "VCl3", "name": "vanadium trichloride", "formula": "Cl3V", "spin": "triplet", "⟨S²⟩_in_ωB97M-V": 2.016, "spins_tried": ["singlet", "triplet"], "electronic_energies_of_other_low_spins_over_this_one_kJ_per_mol": {"broken-symmetry singlet (a mixture of spins, with ⟨S²⟩ = 0.93 in ωB97M-V)": {"ωB97M-V": 37.4, "PBE0-D3(BJ)": 37.2, "r²SCAN-D4": 33.5, "ωB97M(2)": 37.1}}, "starts_relaxed": {"by the learned potential": 22, "by DFT, until clearly higher": 10}, "in_PBE0-D3(BJ)": {"bonds_to_the_centre": [{"ligand": "Cl", "count": 1, "distances_Å": {"V–Cl": 2.143}, "bond_order": 0.99, "relaxed_force_constant_N_per_m": 260, "ligand's_intrinsic_charge_e": -0.38}, {"ligand": "Cl", "count": 2, "distances_Å": {"V–Cl": 2.154}, "bond_order": 0.94, "relaxed_force_constant_N_per_m": 244, "ligand's_intrinsic_charge_e": -0.4}], "angles_degrees": {"Cl–V–Cl": [114, 123]}, "centre's_charge_e": {"intrinsic": 1.19, "Bader": 1.69}, "centre's_intrinsic_spin_population": 2.1, "dipole_moment_D": 0.61, "highest_filled_level_eV": -7.94, "orbital_gap_eV": 3.92, "zero_point_energy_kJ_per_mol": 9.8, "entropy_at_298_K_J_per_mol_K": 342, "strongest_harmonic_infrared_bands_[cm⁻¹,km/mol]": [[457, 253], [515, 155]], "atoms_Å": "V 0.000 0.000 0.000; Cl -0.416 1.037 -1.829; Cl -1.446 -0.212 1.583; Cl 1.902 -0.922 0.418"}}, {"species": "SH", "name": "sulfanyl radical", "formula": "HS", "smiles": "[SH]", "spin": "doublet", "⟨S²⟩_in_ωB97M-V": 0.753}], "notes_on_the_results": {"doubts": ["ωB97M-V's reaction energy is 32 kJ/mol below CCSD(T)'s 238 (both electronic), so the main value is unsure.", "The DFT code warned of VCl3 in CCSD(T) (reference not lowest), so that method's value is less sure."]}, "run_times": ["search over shapes, conformers and spins, with the learned potential OrbMol-v2, 3 runs (2 to 6 atoms): 11 to 16 s each on 4 vCPUs (AMD EPYC).", "PBE0-D3(BJ) relaxations and vibrations, in the DFT code, 3 runs (2 to 6 atoms): 5 to 1,504 s each on 4 vCPUs (AMD EPYC).", "single points in four functionals, with PBE0's charges and bond orders, in the DFT code, 4 runs (2 to 6 atoms): 8 to 194 s each on 4 vCPUs (AMD EPYC).", "CCSD(T) in a triple-zeta basis, and MP2 in a quadruple-zeta one, in the DFT code, 3 runs (4 to 6 atoms): 138 to 932 s each on 8 vCPUs (AMD EPYC).", "CCSD(T) in a triple-zeta basis, and MP2 in a quadruple-zeta one, in the DFT code (2 atoms): 4 s on 4 vCPUs (AMD EPYC).", "PBE0-D3(BJ) single points of the two unrelaxed fragments, in the DFT code (4 atoms): 18 s on 4 vCPUs (AMD EPYC)."]}